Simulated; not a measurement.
{"formula": "Cs2P2Se6", "space_group": "Immm", "property": "orbital make-up of the electronic states", "method": {"name": "r²SCAN+rVV10, with Löwdin's projections of the states", "program": "our DFT code", "known_error": "In our tests on 61 crystals, our DFT code and VASP agreed within 0.05 eV on a centre and 1 point on a share nine times in ten, but another choice of orbitals often changes a share by 10 to 60% of itself, and typically moves a centre by 0.1 eV, or by 0.3 for an early metal's d and 0.7 for a metal's p."}, "notes": ["Our DFT code projects the states on free atoms' orbitals, made orthogonal by Löwdin's method, and our own script averages over energy, so counts and shares are approximate.", "A shell's centre is the mean energy of the middle 80% of its filled states, over all its element's atoms, and its marks are the means around their 10% and 90% points. Its count includes its share of the bonds, so a formally empty shell has one too.", "Energies are from the valence-band top, and states are counted down to −17 eV. A shell may have gaps between its marks, so its centre is a mean and needn't be a level. Weight in a distant band can pull a mark far out, and the centre too.", "The shares of the highest filled and the lowest empty state are means over any states that are degenerate with them. Those within 0.3 eV can differ, since a flatter band nearby can outweigh that state.", "The rest of the states lies in shells that aren't named, such as most elements' outer s, or in no orbital, as between the atoms. Most metals' empty p shells aren't projected on, so their neighbours' counts and shares take in part of that weight.", "The empty d shell of Cs isn't projected on, so the other atoms' shares take in part of that weight.", "These states are calculated without spin–orbit coupling, which would split Cs 5p and Se 4p.", "The remaining notes are on the crystal's structure and ground state.", "The gap in r²SCAN+rVV10 is typically 20 to 30% too narrow, by our tests."], "structure": {"cell": {"a": 7.417, "b": 8.857, "c": 9.808}, "sites": [["Cs", "4g", 0, 0.2692, 0], ["P", "4i", 0, 0, 0.3383], ["Se", "4h", 0, 0.1902, 0.5], ["Se", "8m", 0.2471, 0, 0.2264]], "relaxed_in": "r²SCAN+rVV10", "starting_structure": "a calculated one, made by putting other elements into a structure from the Materials Project or the Crystallography Open Database and relaxing it with the learned potential PET-OMat"}, "values": {"filled_shells": {"Cs 5p": {"electrons_per_atom": 6.0, "centre_eV": -7.6, "lower_mark_eV": -7.9, "upper_mark_eV": -7.3}, "P 3p": {"electrons_per_atom": 3.0, "centre_eV": null, "lower_mark_eV": null, "upper_mark_eV": -3.5}, "Se 4p": {"electrons_per_atom": 4.5, "centre_eV": -2.0, "lower_mark_eV": -6.0, "upper_mark_eV": -0.4}}, "shares_within_0.3_eV_of_the_valence_band_top_percent": {"Se 4p": 98, "the rest": 2}, "shares_within_0.3_eV_of_the_conduction_band_bottom_percent": {"Se 4p": 59, "P 3p": 14, "the rest": 26}, "shares_of_the_highest_filled_state_percent": {"Se 4p": 99, "the rest": 1}, "shares_of_the_lowest_empty_state_percent": {"Se 4p": 55, "P 3p": 19, "the rest": 26}}, "ground_state": {"method": "r²SCAN+rVV10", "program": "our DFT code", "energy_above_hull_meV_per_atom": 0, "magnetic_order": "none"}, "notes_on_the_results": {"notes": ["Part of P 3p lies far down, among the s bands, which pull its lower mark down to −13.0 eV, and can pull its centre too, which comes out at −6.36 eV, so neither is given as a value.", "The highest energy at which Cs 5p holds most of the states is −7.33 eV, and the next band begins 1.70 eV above that."]}, "run_times": {"this_property": ["Our DFT code, r²SCAN+rVV10 single point with density of states (10 atoms, 5×5×5 k-mesh, 10×10×10 k-mesh for the density of states): 32 s on 16 vCPUs (Intel Xeon)."]}}